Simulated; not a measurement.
{"formula": "V4Rh4Pt5", "space_group": "I4/m", "property": "magnetic ground state among collinear orders", "method": {"name": "r²SCAN", "program": "dft", "known_error": "On metals of V to Ni other than oxides and halides in our tests, it told rightly whether a magnet has a net moment or is an antiferromagnet in 82 of 96, made strong magnets' net moments 14% too large on average, and gave moments to 13 of 22 that have no magnetic order. Its competing phases and elements may have used any of our builds. Put on one zero, their energies agreed within 0.13 meV per atom in nine of ten, but about one magnetic run in fifty ended in another state."}, "notes": ["The moments are spins alone, and a site's is that within a sphere whose radius is about 0.4 of its atom's shortest bond.", "The values with spin–orbit coupling rest on a further run, with no atom moved and the spins started along c. All the others leave it out.", "Plain r²SCAN's moments in the antiferromagnetic metals that we tested were about right where the measured ones are large, but 1 to 2 μB too high where those are about 2 μB or less. Plain r²SCAN also gives moments, small or large, to many metals that have no magnetic order."], "caution": "Some of these results are doubtful; see the notes after them.", "structure": {"cell": {"a": 9.783, "c": 3.85}, "sites": [["V", "8h", 0.1453, 0.2406, 0], ["Rh", "8h", 0.0877, 0.6217, 0], ["Pt", "2a", 0, 0, 0], ["Pt", "8h", 0.306, 0.4514, 0]], "relaxed_in": "r²SCAN", "starting_structure": "a calculated one from the Alexandria database"}, "values": {"magnetic_order": "antiferromagnetic", "kind_of_order_is_decided_in_this_method": false, "net_moment_μB_per_formula_unit": 0.0, "site_moments_μB": {"V": [0.89, -0.89], "Rh": [0.08, -0.08]}, "with_spin_orbit": {"sizes_of_spin_moments_μB": {"V": 0.87}}, "without_it_on_the_same_k_points": {"sizes_of_spin_moments_μB": {"V": 0.89}}, "list_of_orders": [{"order": "parallel spins", "energy_meV_per_magnetic_atom": 0}, {"order": "the ground state's order (spins opposed in none of the V–V pairs at 2.84 Å, none at 3.85 Å and all at 3.88 Å)", "energy_meV_per_magnetic_atom": 2.5}, {"order": "spins opposed in none of the V–V pairs at 2.84 Å, none at 3.85 Å and half at 3.88 Å", "energy_meV_per_magnetic_atom": 7.3}, {"order": "spins opposed in 1/4 of the V–V pairs at 2.84 Å, half at 3.85 Å and half at 3.88 Å", "energy_meV_per_magnetic_atom": 14.2}, {"order": "spins opposed in all of the V–V pairs at 2.84 Å, none at 3.85 Å and none at 3.88 Å (0.6 μB on V)", "energy_meV_per_magnetic_atom": 48}]}, "ground_state": {"method": "r²SCAN", "program": "dft", "energy_above_hull_meV_per_atom": 70}, "notes_on_the_results": {"notes": ["By their coarse meshes of k-points, the list's energies can be several meV off.", "The magnetic order is undecided, since the lowest states are too close to rank with confidence. One of them has a net moment of 2.9 μB per formula unit, and the values are for another. Spins are parallel out to 3.85 Å, and opposed in all of the V–V pairs at 3.89 Å and in all at 4.54 Å. The spins form (110) layers 1.3 to 2.0 Å apart, two up and two down.", "This is the lowest state found from 12 collinear starts. The list's distances and energies, per V, are from rougher runs with fewer k-points, on the structure relaxed from parallel spins. With the two compared states relaxed and with the full k-points, this state lies 0.1 meV per V below parallel spins. The list leaves out further states, from +22 up."]}}